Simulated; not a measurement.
{"formula": "ScGaO3", "space_group": "R-3", "property": "effective masses", "method": {"name": "r²SCAN without spin–orbit coupling or phonons, as the bare bands' conductivity masses, averaged over each edge's carriers at 300 K", "program": "The DFT code and BoltzTraP2 26.3.1", "known_error": "In our tests against HSE06 with spin–orbit coupling, r²SCAN's mean masses were 8% off for the electrons of 12 semiconductors and 13% off for the holes of nine, which were mostly too light."}, "notes": ["A carrier's mass is the harmonic mean over directions.", "The distance to the next band is the least at one k-point, among the states within 0.1 eV of the edge.", "Coordinates of k are in the reciprocal axes of the conventional cell.", "The remaining notes are on the crystal's structure and ground state.", "The gap in r²SCAN is typically 20 to 30% too narrow, by our tests."], "caution": "The crystal's structure or ground state is in some doubt; see the notes after the results.", "values": {"electron_mass_mₑ": 2.4, "electron_masses_by_direction_mₑ": {"in the ab plane": 2.1, "along c": 3.6}, "electron_density_of_states_mass_mₑ": 8.9, "effective_density_of_conduction_states_at_300_K_per_cm3": 6.6e+20, "conduction_bottom_at": "near k = (0.03, 0.37, 0.57)", "distance_to_the_next_conduction_band_eV": 0.12, "hole_mass_mₑ": 2.1, "hole_masses_by_direction_mₑ": {"in the ab plane": 1.9, "along c": 2.6}, "hole_density_of_states_mass_mₑ": 10, "effective_density_of_valence_states_at_300_K_per_cm3": 8.4e+20, "valence_top_at": "near k = (0.5, −0.18, 0.3)", "distance_to_the_next_valence_band_eV": 0.06}, "structure": {"cell": {"a": 5.157, "c": 13.856}, "sites": [["Sc", "6c", 0, 0, 0.141], ["Ga", "6c", 0, 0, 0.3519], ["O", "18f", 0.0158, 0.3099, 0.2529]], "relaxed_in": "r²SCAN", "starting_structure": "a calculated one from the Alexandria database"}, "ground_state": {"method": "r²SCAN", "program": "dft", "energy_above_hull_meV_per_atom": 56, "magnetic_order": "none"}, "notes_on_the_results": {"notes": ["The remaining notes are on the crystal's structure and ground state.", "The crystal lies 56 meV per atom above another structure of this formula, one from the Materials Project in space group P6_3cm."]}, "run_times": {"this_property": ["r²SCAN single point with band energies, 2 runs (10 atoms, 98 k-points): 7 s (bands at 2 k-points) and 11 s (bands at 78 k-points) on 4 vCPUs (AMD EPYC).", "r²SCAN single point with band energies, 4 runs (10 atoms, 98 k-points): from 5 s to 9 s (both of those: bands at 320 k-points) on 16 vCPUs (AMD EPYC), summing to 31 s.", "BoltzTraP2, band interpolation and Boltzmann transport (10 atoms, 8 bands, 582 irreducible k-points): 12 s on 4 vCPUs (AMD EPYC).", "Together these used 10 vCPU-minutes."]}}